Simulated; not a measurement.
{"formula": "RbLiTlSe2", "space_group": "C2/m", "property": "band gap", "method": {"name": "HSE06, without phonons or spin–orbit coupling, but for the values that name the coupling", "program": "dft", "known_error": "In our tests HSE06 closed several narrow gaps, of up to 0.3 eV, and an optical one of 0.75 eV. A zero can also be false where the real crystal has a lower symmetry."}, "notes": ["The calculation keeps the crystal's symmetry, so it could miss a gap that needs orbitals or charges to order, or atoms to pair."], "values": {"band_gap_eV": 0.0, "band_gap_with_spin_orbit_eV": 0.0}, "structure": {"cell": {"a": 13.413, "b": 5.18, "c": 9.191, "beta": 101.13}, "sites": [["Rb", "4i", 0.1617, 0, 0.1815], ["Li", "4i", 0.1664, 0, 0.558], ["Tl", "4i", 0.4431, 0, 0.2827], ["Se", "4i", 0.1063, 0, 0.8054], ["Se", "4i", 0.3583, 0, 0.5552]], "relaxed_in": "r²SCAN+rVV10", "starting_structure": "a calculated one from the Alexandria database"}, "ground_state": {"method": "r²SCAN+rVV10", "program": "dft", "energy_above_hull_meV_per_atom": 81, "band_gap_eV": 0.0, "band_gap_with_spin_orbit_eV": 0.0, "magnetic_order": "none"}, "notes_on_the_results": {"notes": ["When HSE06 is made self-consistent with spin–orbit coupling, there is still no gap."]}, "run_times": {"this_property": ["HSE06 single point with band energies (10 atoms, 60 k-points, bands at 10 k-points): 19 s on 16 vCPUs (Intel Xeon).", "r²SCAN+SOC single point with band energies (10 atoms, 108 k-points, with a search for the band edges over many further k-points): 31 s on 16 vCPUs (Intel Xeon).", "HSE06+SOC single point with band energies (10 atoms, 60 k-points, bands at 3 k-points): 2.8 min on 32 vCPUs (Intel Xeon).", "r²SCAN single point (10 atoms, 30 k-points): 7 s on 4 vCPUs (Intel Xeon).", "r²SCAN single point (10 atoms, 300 k-points): 12 s on 16 vCPUs (Intel Xeon).", "r²SCAN single point with band energies (10 atoms, 162 k-points, bands at 236 k-points): 11 s on 16 vCPUs (Intel Xeon).", "Together these used 1.8 vCPU-hours."]}}